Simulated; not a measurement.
{"formula": "SrAu2BiSb", "space_group": "P2_1/m", "property": "Mössbauer parameters", "of": {"nucleus": "197Au"}, "method": {"name": "r²SCAN+rVV10", "program": "dft", "known_error": "Those of linear gold(I) were 11 to 38% too small, and those of square-planar gold(III) up to 1.9 mm/s off, most of all where the measured one is near zero."}, "notes": ["Spin–orbit coupling is left out, which can move the gradients at and beside Au, Bi and Sb. In our tests it moved some heavy elements' by next to nothing, and Bi's in Bi₂Se₃ by over half.", "Where the asymmetry is near 1, the signs and Vzz's axis say little.", "The line was fitted to shifts from −1.47 to +2.45 mm/s, so one outside that range may be further off."], "values": {"sites": {"Au1": {"isomer_shift_mm_per_s": null, "quadrupole_splitting_mm_per_s": -1.91, "Vzz_1e21_V_per_m2": -17.9, "asymmetry": 0.21, "Vzz_axis": "towards a neighbouring Sb"}, "Au2": {"isomer_shift_mm_per_s": null, "quadrupole_splitting_mm_per_s": 0.89, "Vzz_1e21_V_per_m2": 7.35, "asymmetry": 0.95, "Vzz_axis": "at 79° to its shortest bond (to Sb)"}}}, "structure": {"cell": {"a": 4.848, "b": 4.654, "c": 11.672, "beta": 90.45}, "sites": [["Sr", "2e", 0.2203, 0.25, 0.2329], ["Au", "2e", 0.2233, 0.25, 0.6555], ["Au", "2e", 0.826, 0.25, 0.0099], ["Bi", "2e", 0.7427, 0.25, 0.5009], ["Sb", "2e", 0.326, 0.25, 0.8778]], "relaxed_in": "r²SCAN+rVV10", "starting_structure": "a calculated one, made by putting other elements into a structure from the Materials Project or the Crystallography Open Database and relaxing it with the learned potential PET-OMat"}, "ground_state": {"method": "r²SCAN+rVV10", "program": "dft", "energy_above_hull_meV_per_atom": 43, "magnetic_order": "none"}, "notes_on_the_results": {"notes": ["The parameters are for atoms at rest. Velocities are for the γ ray of 77.3 keV. The splitting has the sign of eQVzz, for the ground level's tabulated quadrupole moment Q of +547 mb (Stone, IAEA, INDC(NDS)-0833, 2021). A site's number counts its element's sites in the structure's order.", "At Au1 the isomer shift comes out as +2.92 mm/s.", "At Au2 the isomer shift comes out as +1.37 mm/s.", "By Löwdin's projections in the DFT code, Au1's d orbitals hold 9.69 electrons, and dxy + dx²−y² − (dxz + dyz)/2 − dz² is +0.04, with z along the axis of Vzz; Au2's d orbitals hold 9.69 electrons, and dxy + dx²−y² − (dxz + dyz)/2 − dz² is −0.04, with z along the axis of Vzz. These counts move charge from anions to cations, so they compare only between sites with like neighbours, and to about 0.03 electron. A positive imbalance makes Vzz more positive, but uneven p orbitals, which aren't counted, often outweigh it.", "The isomer shift is against a source in Pt, from the density at the nucleus by a straight line that is fitted to the measured shifts of 12 sites. It misses those by nearly a fifth of their range, so the shift isn't given as a value."]}, "run_times": {"this_property": ["r²SCAN+rVV10 single point with electric field gradients (10 atoms, 1,440 k-points): 56 s on 16 vCPUs (Intel Xeon).", "r²SCAN+rVV10 single point with electric field gradients on a coarser k-mesh as a check (10 atoms, 720 k-points): 98 s on 4 vCPUs (Intel Xeon).", "r²SCAN+rVV10 single point (10 atoms, 336 k-points): 21 s on 16 vCPUs (AMD EPYC).", "Together these used 27 vCPU-minutes."]}}